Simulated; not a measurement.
{"material": "amorphous La₃₇Ti₃₂Zr₃₁ oxide", "family": "amorphous high-κ oxides", "design": {"base": "Zr", "second": "La", "second_percent": 37, "third": "Ti", "third_percent": 32, "fourth": null, "fourth_percent": 0, "nitrogen": 0}, "nominal_atomic_percent": {"La": 13.14, "O": 64.48, "Ti": 11.37, "Zr": 11.01}, "method": "The learned potential PET-MAD-S 1.6 cooled 6 melts of about 100 atoms (starting temperature 3700 to 4100 K) at 82 to 91 K/ps, with its pressure corrected to DFT's, to 45% of their starting temperature, and then to 300 K in a few ps. r²SCAN+rVV10 then relaxed each glass's atoms and volume at 0 K. Springs kept the hot anions from pairing. So fast a quench leaves more disorder than a real glass has, and the composition may really crystallise or unmix. VASP then calculated the cells in r²SCAN+rVV10 at one k-point, without spin. A cell counts as relaxed if no force is over 0.15 eV/Å. A learned potential proposes how the ions follow a strain or a field, and directions in which it slides are pinned. That can leave one cell's modulus a fifth too high. The moduli are Voigt's averages, an upper bound. Neighbours are counted within 1.32 times the cation's usual distance to its three nearest anions, and their means are over the cations. The mean bond length averages each kind of bond's median. The formation energy is from the elements' crystals and molecules, whose runs had their own cutoff and k-meshes, with no correction. The electrons' responses are plain r²SCAN's. The spectrum is of independent electrons on a finer mesh, with the empty bands raised by HSE06's shift. Tauc's line is fitted where α is 30,000 to 200,000 per cm, and no gap is given where it ends well below the cells' lowest transitions. The index is at 633 nm, from ε∞ in a finite field, with that spectrum's dispersion.", "check_against_measurements": {"summary": "Against measurements on dense films and bulk glasses of oxides and oxynitrides, this method's mean error, and its root-mean-square error in a change, were: density 1% low and 5% (45 cases); Young's modulus 18% low and 21% (29 cases); index 1% high and 3% (34 cases); dielectric constant κ 3% low and 37% (76 cases); Tauc gap 13% low and 23% (31 cases, and 1 with no value). Over amorphous materials of all sorts, they were 1% high and 2% for 50 bond lengths, and 1% high and 13% for 53 coordination numbers. No formation energy or thermal conductivity was compared.", "properties": {"density": {"bar": "met", "least_change_taken_as_resolved": "12%"}, "Young's modulus": {"bar": "missed, with an error in a change of 21% (23% among films), against a bar of 11% and 64% for predicting no change", "least_change_taken_as_resolved": "26%"}, "refractive index": {"bar": "missed, with an error in a change of 4.1% among films, against a bar of 3.5% and 19% for predicting no change", "least_change_taken_as_resolved": "7%"}, "dielectric constant κ": {"bar": "missed, with an error in a change of 37% (45% among films), against a bar of 15% and 90% for predicting no change", "least_change_taken_as_resolved": "57%"}, "Tauc gap": {"bar": "missed, with an error in a change of 23%, against a bar of 9% and 39% for predicting no change", "least_change_taken_as_resolved": "26%"}, "mean bond length": {"bar": "missed, with an error in a change of 2.7% among films, against a bar of 2% and 22% for predicting no change", "least_change_taken_as_resolved": "4%"}, "mean coordination number": {"bar": "missed, with an error in a change of 13% (15% among films), against a bar of 10% and 69% for predicting no change", "least_change_taken_as_resolved": "17%"}}}, "known_limit": "In the comparison with measurements, five of nine films with much La or Zr had a calculated κ of 1.6 to 1.8 times the measured one, though two of LaLuO₃ had a third too little. So a rise in κ that comes from adding either may not be real.", "density_g_per_cm3": {"mean": 5.299, "standard_error": 0.043, "cells": 6}, "youngs_modulus_gpa": {"mean": 98.107, "standard_error": 2.35, "cells": 6}, "refractive_index": {"mean": 2.137, "standard_error": 0.007, "cells": 4}, "static_dielectric_constant": {"mean": 21.702, "standard_error": 0.565, "cells": 4}, "tauc_gap_ev": {"mean": 4.653, "standard_error": 0.032, "cells": 4}, "mean_coordination": {"mean": 6.349, "standard_error": 0.039, "cells": 6}, "mean_bond_length_angstrom": {"mean": 2.225, "standard_error": 0.006, "cells": 6}, "formation_energy_ev_per_atom": {"mean": -3.625, "standard_error": 0.006, "cells": 6}, "reuss_lower_bound_on_youngs_modulus_gpa": 83.407, "neighbours": {"La": {"O": {"number": 7.436, "median_distance_angstrom": 2.495}}, "O": {"La": {"number": 1.506, "median_distance_angstrom": 2.495}, "Ti": {"number": 0.922, "median_distance_angstrom": 1.912}, "Zr": {"number": 1.068, "median_distance_angstrom": 2.115}}, "Ti": {"O": {"number": 5.221, "median_distance_angstrom": 1.912}}, "Zr": {"O": {"number": 6.227, "median_distance_angstrom": 2.115}}}, "spectrum": {"note": "Near and below the gap it includes the defect states that so fast a quench leaves.", "photon_energy_ev": [3.7, 4.2, 4.7, 5.2, 5.7, 6.2, 6.7, 7.2, 7.7], "epsilon_2": [0.0, 0.004, 0.065, 0.683, 2.258, 3.317, 3.962, 4.871, 5.343]}, "notes_on_the_results": {"remarks": ["HSE06's highest filled and lowest empty levels at Γ, which may be a defect's, lie 4.56, 4.51, 4.43, 4.25 eV apart in the cells. It puts the six levels on each side of the gap 1.20 eV further apart, on average, than r²SCAN does.", "Tauc's line is fitted to the cells' mean r²SCAN spectrum of independent electrons, raised by that much, where α is 30,000 to 200,000 cm⁻¹. α first reaches 10,000 cm⁻¹ at 4.80 eV and 100,000 cm⁻¹ at 5.35 eV.", "The cells' own indices are 2.126, 2.127, 2.141, 2.154, and those cells' mean density is 5.250 g/cm³."]}, "run_times": ["melt and quench on the learned potential PET-MAD-S 1.6 (with VASP's single points, to correct its pressure), 5 runs (96 to 101 atoms): 6,958 to 16,241 s each on 4 vCPUs (AMD EPYC, Intel Xeon).", "r²SCAN+rVV10 relaxation in VASP, 6 runs (96 to 104 atoms): 501 to 1,506 s each on 16 vCPUs (AMD EPYC, Intel Xeon).", "r²SCAN response to a field in VASP, 4 runs (96 to 101 atoms): 1,598 to 4,299 s each on 16 vCPUs (AMD EPYC, Intel Xeon).", "r²SCAN+rVV10 force constants in VASP, 4 runs (96 to 101 atoms): 856 to 1,451 s each on 16 vCPUs (AMD EPYC, Intel Xeon).", "r²SCAN+rVV10 elastic constants in VASP, 6 runs (96 to 104 atoms): 1,301 to 3,668 s each on 16 vCPUs (AMD EPYC, Intel Xeon).", "HSE06 levels in VASP, 4 runs (96 to 101 atoms): 364 to 692 s each on 16 vCPUs (AMD EPYC).", "r²SCAN optical spectrum in VASP, 4 runs (96 to 101 atoms): 803 to 1,311 s each on 16 vCPUs (AMD EPYC, Intel Xeon).", "melt and quench on the learned potential PET-MAD-S 1.6 (104 atoms): 4,754 s on 4 vCPUs (Intel Xeon)."]}